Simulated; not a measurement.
{"formula": "KAgMgCl6", "space_group": "C2", "property": "Bader charges", "method": {"name": "r²SCAN+rVV10, with Bader's analysis of the density", "program": "our DFT code", "known_error": "In our tests on over 100 crystals, our DFT code's and VASP's mean charges of an element differed by 0.01 e in the median, and by about 0.3 e at most, in perchlorates, where our DFT code's match a calculation with all the electrons."}, "notes": ["Sites are numbered by element in the order of the structure's list, and are given only where an element's atoms differ by 0.05 e or more.", "A Bader charge is not an oxidation state: in a salt it's usually smaller, and in an alloy it also counts how the atoms share the space.", "Our own script averages the atoms' charges, and gives any maximum of the density on a bond between two like atoms of a non-metal or metalloid to those atoms."], "caution": "The crystal's structure or ground state is in some doubt; see the notes after the results.", "structure": {"cell": {"a": 6.871, "b": 10.385, "c": 6.87, "beta": 95.68}, "sites": [["K", "2a", 0, 0, 0], ["Ag", "2b", 0, 0.3158, 0.5], ["Mg", "2b", 0, 0.6714, 0.5], ["Cl", "4c", 0.1289, 0.481, 0.7057], ["Cl", "4c", 0.1767, 0.7928, 0.7505], ["Cl", "4c", 0.1877, 0.1606, 0.6842]], "relaxed_in": "r²SCAN+rVV10", "starting_structure": "a calculated one from the Alexandria database"}, "values": {"mean_charges_e": {"K": 0.88, "Ag": 0.95, "Mg": 1.74, "Cl": -0.59}, "charges_of_unlike_sites_e": {"Cl1": -0.49, "Cl2": -0.76, "Cl3": -0.52}, "mean_basin_volumes_Å3": {"K": 21.6, "Ag": 15.4, "Mg": 5.5, "Cl": 32.4}}, "ground_state": {"method": "r²SCAN+rVV10", "program": "our DFT code", "energy_above_hull_meV_per_atom": 84, "magnetic_order": "none"}, "notes_on_the_results": {"notes": ["The basins leave out 3% of the cell, where the density is under 0.001 electrons per bohr³.", "The remaining notes are on the crystal's structure and ground state.", "At its size, the gap in r²SCAN+rVV10 is typically 20 to 40% too narrow, by our tests, and can be under half the real one."]}, "run_times": {"this_property": ["Our DFT code, r²SCAN+rVV10 single point with Bader charges (9 atoms, 180 k-points): 21 s on 16 vCPUs (Intel Xeon)."]}}